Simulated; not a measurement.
{"material": "amorphous Sc₀.₆Sn₀.₄O₁.₇ on 4H-SiC", "family": "amorphous insulators on GaN and silicon carbide", "design": {"channel": "4H-SiC", "host": "Sc", "guest": "Sn", "share": 0.4, "nitrogen": 0}, "what": "one cell of amorphous Sc₀.₆Sn₀.₄O₁.₇", "formula": "Sc24Sn16O68", "method": "Quenched from the melt with the learned potential PET-MAD, which also gave the vibrations, and relaxed with its cell in r²SCAN (our DFT code). The gap with vibrations is from one snapshot, so its difference from the gap at rest is noisy. A gap is at Γ. It passes over one filled level for every 20 anions, and up to as many empty ones that are spread over fewer than ten atoms. The optical permittivity is from r²SCAN in VASP.", "check_against_measurements": {"summary": "Barriers for holes were compared with 18 photoemission values from three groups, mostly of simple oxides on GaN. A change of insulator within one group's values was 0.63 eV off, against 1.03 eV for predicting no change, but among the metal oxides alone it was hardly better than predicting no change. Barriers for electrons failed the same check (1.6 eV off, no better than no change), and oxynitrides, the interface's own dipole and the other properties are unchecked.", "properties": {"barrier for holes": {"bar": "missed, with an error in a change of 0.63 eV, where 0.5 was allowed and predicting no change gives 1.03", "least_change_taken_as_resolved": "0.65 eV"}}, "failed": {"barrier for electrons": "an error in a change of 1.63 eV, against a bar of 0.50 and 1.60 for predicting no change"}}, "known_limit": "Against 12 measured cases on GaN and SiC, ten of this method's conduction edges were within about 0.8 eV, as often high as low. MgO's was about 3 eV too low, and that of an oxide of Al and Ti 1.5 eV too high. So a change in the barrier for electrons between insulators was no better than predicting none.", "caveats": ["By our own rule, a cell is partly crystallised if its cations' strongest Bragg peak is over half a perfect crystal's. Glassy ones have 0.15 to 0.4 of it, and some lie between.", "The hybrid's gaps of these glasses can miss those of real films by about 2 eV either way. Silica's is 9.9 eV against a measured 8.9 (Afanas'ev and Stesmans, 2000), and MgO's barriers on GaN are 2.3 eV for holes and 0.1 for electrons, against a measured 1.2 and 2.8 (Supardan and colleagues, 2019)."], "quench_ps": 14.1, "partly_crystallised": false, "density_g_cm3": 4.779, "optical_permittivity_zz": 3.967, "gap_ev": {"r2scan": 3.136, "hse06": 4.173, "dielectric_dependent_pbe0": 4.936, "dielectric_dependent_pbe0_with_vibrations": 4.674}, "cations": {"Sc": {"anions_around": 6.042, "median_bond_angstrom": 2.125}, "Sn": {"anions_around": 5.625, "median_bond_angstrom": 2.055}}, "largest_force_left_ev_angstrom": 0.042, "structure_from_learned_potential": {"lattice_angstrom": [[11.264, 0.0, 0.0], [0.0, 11.264, 0.0], [0.0, 0.0, 11.264]], "sites_fractional": [["O", 0.3126, 0.3853, 0.7896], ["O", 0.7937, 0.3164, 0.989], ["O", 0.8464, 0.4814, 0.4981], ["O", 0.4149, 0.1802, 0.7093], ["O", 0.3875, 0.9613, 0.8508], ["O", 0.392, 0.6221, 0.8172], ["Sn", 0.3426, 0.1615, 0.5416], ["Sn", 0.2047, 0.2579, 0.0091], ["Sc", 0.5252, 0.3649, 0.0851], ["O", 0.5066, 0.4383, 0.6263], ["Sc", 0.1863, 0.5783, 0.4339], ["O", 0.4803, 0.217, 0.442], ["O", 0.8074, 0.694, 0.5815], ["Sn", 0.5148, 0.7097, 0.4106], ["Sn", 0.6399, 0.2255, 0.3459], ["O", 0.8425, 0.1395, 0.8009], ["Sc", 0.7236, 0.4986, 0.9092], ["Sn", 0.3147, 0.5967, 0.1826], ["O", 0.9028, 0.8289, 0.2163], ["O", 0.1513, 0.7612, 0.4797], ["Sc", 0.2227, 0.0081, 0.7809], ["Sc", 0.0543, 0.7991, 0.3031], ["Sc", 0.6914, 0.8292, 0.6263], ["O", 0.3861, 0.2744, 0.9955], ["O", 0.0486, 0.2123, 0.3807], ["O", 0.5354, 0.3499, 0.2687], ["Sc", 0.1758, 0.6775, 0.7448], ["O", 0.2221, 0.553, 0.619], ["O", 0.7608, 0.4853, 0.7297], ["O", 0.3957, 0.0251, 0.1547], ["Sc", 0.6741, 0.4465, 0.5671], ["O", 0.9581, 0.8247, 0.9532], ["O", 0.0555, 0.0586, 0.831], ["O", 0.1266, 0.9424, 0.6215], ["Sn", 0.7953, 0.6348, 0.3997], ["O", 0.9995, 0.3934, 0.1616], ["Sc", 0.7544, 0.909, 0.2679], ["O", 0.9613, 0.6926, 0.4158], ["O", 0.0402, 0.6588, 0.0955], ["Sc", 0.3165, 0.5065, 0.9243], ["O", 0.7959, 0.3192, 0.2977], ["O", 0.713, 0.2767, 0.5133], ["O", 0.5772, 0.0363, 0.9132], ["Sn", 0.7128, 0.1676, 0.9354], ["Sc", 0.7508, 0.1433, 0.6355], ["Sc", 0.9214, 0.3198, 0.4473], ["Sc", 0.129, 0.3461, 0.2753], ["O", 0.631, 0.5524, 0.4271], ["O", 0.1931, 0.1994, 0.1765], ["O", 0.5003, 0.7848, 0.0045], ["Sn", 0.9093, 0.5464, 0.654], ["O", 0.2505, 0.0991, 0.9443], ["Sc", 0.5168, 0.0189, 0.733], ["Sn", 0.4299, 0.0935, 0.0011], ["O", 0.2388, 0.0511, 0.4243], ["O", 0.7138, 0.6817, 0.9536], ["O", 0.318, 0.7703, 0.6715], ["O", 0.1899, 0.8334, 0.8614], ["O", 0.5897, 0.1954, 0.0654], ["O", 0.0079, 0.3951, 0.6744], ["O", 0.2136, 0.4354, 0.0684], ["O", 0.9253, 0.1725, 0.5799], ["Sc", 0.9817, 0.8121, 0.5608], ["Sc", 0.246, 0.0374, 0.231], ["O", 0.9885, 0.9404, 0.4242], ["O", 0.4342, 0.527, 0.0688], ["O", 0.6129, 0.8529, 0.781], ["O", 0.8763, 0.5282, 0.9996], ["O", 0.2914, 0.3305, 0.5111], ["Sn", 0.8232, 0.4181, 0.1489], ["O", 0.0106, 0.6817, 0.6918], ["Sc", 0.3761, 0.7861, 0.8842], ["Sn", 0.067, 0.0811, 0.5045], ["O", 0.6459, 0.008, 0.6046], ["O", 0.0684, 0.4413, 0.4173], ["Sn", 0.125, 0.7968, 0.0251], ["O", 0.1454, 0.9036, 0.1677], ["O", 0.4764, 0.6645, 0.2434], ["O", 0.6875, 0.7879, 0.3882], ["O", 0.7857, 0.9915, 0.9673], ["Sn", 0.6521, 0.8612, 0.9544], ["O", 0.5584, 0.4186, 0.8961], ["O", 0.7012, 0.0696, 0.31], ["Sc", 0.051, 0.4942, 0.0066], ["O", 0.2802, 0.7012, 0.034], ["Sn", 0.9139, 0.9591, 0.8437], ["O", 0.8645, 0.9044, 0.684], ["O", 0.3853, 0.5836, 0.4588], ["O", 0.0733, 0.3106, 0.9044], ["O", 0.403, 0.8478, 0.4044], ["O", 0.8114, 0.5898, 0.2269], ["Sc", 0.4218, 0.4056, 0.4064], ["Sc", 0.1931, 0.3833, 0.6546], ["Sn", 0.281, 0.8714, 0.5275], ["Sc", 0.8624, 0.7069, 0.0841], ["O", 0.15, 0.5629, 0.8731], ["Sc", 0.414, 0.6118, 0.6404], ["O", 0.5479, 0.72, 0.5877], ["O", 0.1922, 0.6717, 0.2796], ["O", 0.1633, 0.1806, 0.644], ["O", 0.6611, 0.4835, 0.0909], ["O", 0.6895, 0.8175, 0.1298], ["Sn", 0.484, 0.3288, 0.7676], ["Sc", 0.0041, 0.221, 0.7623], ["O", 0.6328, 0.2129, 0.7683], ["Sc", 0.5827, 0.6531, 0.1007], ["O", 0.3649, 0.9997, 0.6191], ["O", 0.2863, 0.452, 0.2966]]}, "structure_after_r2scan": {"lattice_angstrom": [[11.649, 0.169, 0.075], [0.169, 11.018, -0.079], [0.075, -0.079, 11.011]], "sites_fractional": [["O", 0.3139, 0.3735, 0.828], ["O", 0.8046, 0.3182, 0.975], ["O", 0.8481, 0.4755, 0.4935], ["O", 0.4162, 0.1855, 0.6975], ["O", 0.3902, 0.9633, 0.8475], ["O", 0.4113, 0.612, 0.8288], ["Sn", 0.3571, 0.1496, 0.5242], ["Sn", 0.2267, 0.2749, 0.9872], ["Sc", 0.53, 0.3638, 0.0926], ["O", 0.5109, 0.4322, 0.6329], ["Sc", 0.1928, 0.5651, 0.4453], ["O", 0.4788, 0.207, 0.4161], ["O", 0.8069, 0.6898, 0.5837], ["Sn", 0.5223, 0.7049, 0.4191], ["Sn", 0.6476, 0.2308, 0.3254], ["O", 0.8356, 0.143, 0.7937], ["Sc", 0.7268, 0.4942, 0.9067], ["Sn", 0.3236, 0.6153, 0.2005], ["O", 0.887, 0.8369, 0.2088], ["O", 0.1551, 0.7337, 0.5261], ["Sc", 0.2125, 0.0146, 0.7742], ["Sc", 0.0395, 0.7953, 0.278], ["Sc", 0.6902, 0.8296, 0.6195], ["O", 0.4063, 0.2492, 0.0134], ["O", 0.063, 0.2055, 0.363], ["O", 0.5404, 0.3697, 0.2797], ["Sc", 0.1679, 0.6847, 0.7238], ["O", 0.2344, 0.5346, 0.6349], ["O", 0.7641, 0.4755, 0.7265], ["O", 0.3597, 0.0052, 0.1616], ["Sc", 0.6753, 0.4437, 0.5654], ["O", 0.9535, 0.8191, 0.9381], ["O", 0.0442, 0.0582, 0.8319], ["O", 0.1263, 0.9418, 0.6199], ["Sn", 0.7985, 0.6334, 0.3984], ["O", 0.9959, 0.3952, 0.1526], ["Sc", 0.7419, 0.9088, 0.2705], ["O", 0.9566, 0.7007, 0.4097], ["O", 0.0333, 0.6661, 0.1066], ["Sc", 0.3079, 0.5307, 0.9397], ["O", 0.8032, 0.3199, 0.2938], ["O", 0.7, 0.2721, 0.5115], ["O", 0.5684, 0.0436, 0.9558], ["Sn", 0.7089, 0.1699, 0.9454], ["Sc", 0.7532, 0.1315, 0.6217], ["Sc", 0.9343, 0.3192, 0.4309], ["Sc", 0.1348, 0.3559, 0.255], ["O", 0.6404, 0.5553, 0.4249], ["O", 0.1942, 0.2084, 0.1552], ["O", 0.4952, 0.7894, 0.9969], ["Sn", 0.9062, 0.5447, 0.6531], ["O", 0.2443, 0.1065, 0.9304], ["Sc", 0.5205, 0.0273, 0.7329], ["Sn", 0.4029, 0.0644, 0.0054], ["O", 0.2403, 0.0456, 0.4222], ["O", 0.7088, 0.6836, 0.9493], ["O", 0.3244, 0.7657, 0.6803], ["O", 0.1917, 0.8405, 0.8554], ["O", 0.6411, 0.2175, 0.1155], ["O", 0.012, 0.3989, 0.6717], ["O", 0.2079, 0.441, 0.0711], ["O", 0.9266, 0.1756, 0.5663], ["Sc", 0.9832, 0.8126, 0.5547], ["Sc", 0.209, 0.0443, 0.2269], ["O", 0.019, 0.9348, 0.4125], ["O", 0.4298, 0.5261, 0.0778], ["O", 0.624, 0.8741, 0.7817], ["O", 0.8786, 0.5334, 0.9884], ["O", 0.2917, 0.3203, 0.5202], ["Sn", 0.824, 0.4166, 0.1418], ["O", 0.0007, 0.6824, 0.6949], ["Sc", 0.3705, 0.7856, 0.8772], ["Sn", 0.0748, 0.0848, 0.5022], ["O", 0.6365, 0.008, 0.5935], ["O", 0.071, 0.4423, 0.4084], ["Sn", 0.1169, 0.787, 0.0081], ["O", 0.1244, 0.906, 0.1496], ["O", 0.4814, 0.6745, 0.2461], ["O", 0.687, 0.7911, 0.4], ["O", 0.78, 0.9917, 0.9639], ["Sn", 0.6442, 0.8677, 0.9584], ["O", 0.5724, 0.4001, 0.9043], ["O", 0.7175, 0.0711, 0.3334], ["Sc", 0.0471, 0.4959, 0.0013], ["O", 0.2791, 0.7054, 0.0403], ["Sn", 0.9057, 0.962, 0.8358], ["O", 0.8597, 0.9186, 0.6656], ["O", 0.393, 0.5797, 0.4629], ["O", 0.0903, 0.3258, 0.8841], ["O", 0.4052, 0.8405, 0.4149], ["O", 0.8169, 0.5912, 0.222], ["Sc", 0.4176, 0.3972, 0.4104], ["Sc", 0.1935, 0.3666, 0.6813], ["Sn", 0.2774, 0.8634, 0.5287], ["Sc", 0.8551, 0.7117, 0.075], ["O", 0.1479, 0.5952, 0.8834], ["Sc", 0.4199, 0.6058, 0.6483], ["O", 0.5527, 0.7136, 0.6002], ["O", 0.1973, 0.6861, 0.2991], ["O", 0.149, 0.1805, 0.6555], ["O", 0.6633, 0.4862, 0.0908], ["O", 0.6756, 0.8177, 0.1328], ["Sn", 0.4846, 0.3242, 0.7769], ["Sc", 0.9925, 0.225, 0.7627], ["O", 0.6221, 0.1887, 0.7777], ["Sc", 0.5766, 0.6545, 0.0933], ["O", 0.3581, 0.9969, 0.6214], ["O", 0.287, 0.4565, 0.2992]]}, "run_times": ["r²SCAN and HSE06 on the channel's crystal in our DFT code (8 atoms): 8 s on 16 vCPUs (Intel Xeon).", "melt, quench and vibrations of the glass with PET-MAD, 6 runs (108 atoms): 2,103 to 2,204 s each on 4 vCPUs (AMD EPYC).", "r²SCAN relaxation of the glass in our DFT code, 6 runs (108 atoms): 97 to 537 s each on 16 vCPUs (AMD EPYC).", "levels of the glass in our DFT code, once with HSE06 and twice with dielectric-dependent PBE0, 6 runs (108 atoms): 332 to 601 s each on 16 vCPUs (AMD EPYC, Intel Xeon).", "melt and quench of the insulator on the channel with PET-MAD, 10 runs (280 atoms): 701 to 1,412 s each on 16 vCPUs (AMD EPYC, Intel Xeon).", "r²SCAN relaxation of the stack in our DFT code, 10 runs (376 atoms): 295 to 664 s each on 16 vCPUs (AMD EPYC, Intel Xeon)."]}